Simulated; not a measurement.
{"material": "amorphous Si₁₅Ge₁₂Te₃₈Se₃₅", "nominal_atomic_percent": {"Ge": 12.0, "Se": 35.0, "Si": 15.0, "Te": 38.0}, "how_its_cells_were_made": "A learned potential (a NEP) cooled 6 melts of about 100 atoms (starting temperature 1200 K) at 0.7 K/ps, under 0.3 GPa, and another, PET-MAD, annealed them. VASP, in r²SCAN+rVV10 without spin, then relaxed each glass's atoms and volume at 0 K. The melts were cooled under a load, which was chosen to bring six trial glasses near their measured densities. So fast a quench leaves more disorder than a real glass has, and the composition may really crystallise or unmix.", "cell": "Number 1 of 6. One cell's values scatter about the glass's.", "atoms_in_the_cell": {"Ge": 12, "Se": 35, "Si": 15, "Te": 38}, "structure": {"method": "A learned potential's quench, last relaxed in r²SCAN+rVV10 by our DFT code.", "cubic_cell_side_angstrom": 14.923, "positions_angstrom": {"Ge": [[3.39, 11.8, 14.48], [8.22, 6.44, 9.88], [1.47, 10.85, 0.97], [3.62, 5.14, 6.77], [7.52, 7.47, 13.04], [0.22, 0.74, 8.43], [0.77, 9.23, 12.94], [4.71, 11.77, 6.33], [11.94, 8.59, 10.75], [13.04, 1.45, 7.31], [2.72, 11.1, 10.61], [9.64, 6.21, 13.17]], "Se": [[14.73, 13.32, 8.86], [12.19, 11.09, 2.64], [0.51, 2.38, 13.96], [11.42, 10.02, 6.26], [3.43, 13.14, 9.65], [0.71, 11.33, 11.83], [2.06, 0.42, 6.96], [9.99, 5.28, 11.01], [8.66, 0.81, 7.86], [13.9, 9.8, 8.77], [7.35, 13.15, 10.19], [5.39, 11.38, 0.83], [11.91, 3.13, 12.92], [11.72, 10.9, 11.78], [0.01, 8.82, 5.51], [8.23, 9.58, 12.04], [12.41, 6.64, 7.65], [0.42, 12.77, 1.93], [2.98, 5.46, 9.05], [1.39, 1.24, 2.64], [3.86, 13.75, 3.26], [9.02, 9.89, 3.52], [11.03, 13.57, 9.32], [6.28, 6.54, 11.25], [9.35, 0.97, 11.66], [13.08, 0.04, 11.8], [12.98, 0.51, 0.68], [8.86, 12.23, 6.64], [11.76, 7.36, 3.65], [9.23, 11.13, 14.81], [14.6, 7.54, 11.65], [5.95, 10.59, 8.0], [11.34, 7.93, 13.45], [5.83, 10.9, 4.41], [5.58, 13.95, 6.79]], "Si": [[10.11, 14.03, 7.28], [7.02, 12.62, 7.98], [14.72, 1.93, 1.15], [11.52, 1.64, 11.21], [13.16, 8.64, 6.87], [2.17, 14.19, 1.76], [3.19, 3.41, 10.13], [4.34, 11.54, 2.83], [13.36, 1.48, 13.57], [11.22, 9.54, 4.01], [10.23, 9.92, 13.14], [1.89, 13.29, 7.95], [9.06, 14.61, 9.82], [9.98, 11.39, 2.05], [0.39, 8.11, 9.52]], "Te": [[14.87, 5.95, 8.29], [3.83, 3.88, 3.52], [8.89, 6.95, 1.56], [14.24, 9.7, 0.06], [8.9, 13.56, 2.75], [11.74, 2.89, 9.05], [2.81, 8.81, 9.37], [1.0, 2.19, 10.47], [3.2, 4.61, 12.36], [11.91, 14.62, 5.69], [6.37, 7.28, 0.44], [10.83, 4.02, 5.29], [7.7, 1.95, 3.98], [4.94, 2.89, 6.61], [3.05, 8.25, 13.8], [4.59, 10.81, 12.39], [10.24, 2.47, 3.06], [14.14, 5.97, 0.35], [4.33, 3.22, 14.56], [1.91, 6.45, 0.83], [13.5, 3.39, 5.61], [14.28, 7.6, 3.25], [4.56, 7.43, 5.89], [1.67, 4.81, 5.14], [6.48, 3.36, 1.94], [2.15, 11.47, 6.24], [9.1, 8.81, 9.13], [7.73, 5.3, 7.65], [9.28, 0.1, 0.47], [2.95, 14.36, 14.28], [5.39, 2.49, 9.35], [9.26, 7.44, 6.64], [9.78, 4.66, 0.32], [5.76, 5.92, 3.83], [13.99, 4.06, 2.34], [2.68, 9.64, 2.91], [6.65, 14.64, 14.46], [6.37, 2.03, 13.07]]}}, "density": {"method": "The volume that VASP's r²SCAN+rVV10 gave after the learned potential's quench.", "known_error": "It was about 4% under the measured density in 32 chalcogenide glasses and films.", "g_per_cm3": 4.45}, "thermal_conductivity": {"method": "Calculated by the harmonic theory of Allen and Feldman, in r²SCAN+rVV10 without spin, by our plane-wave PAW DFT code. That relaxed the cell's atoms again at its volume, to 0.003 eV/Å, and found its force constants by perturbation theory, at 300 eV and Γ. They were interpolated to 4×4×4 wavevectors, with the long-ranged forces of the Born charges. A mode's diffusivity sums its couplings to the others by the heat flux, and we gave that sum's delta function a Gaussian's standard deviation of 0.37 meV, which is four spacings of the lower half of the modes. The modes have Bose–Einstein statistics, and the structure is frozen at every temperature. Anharmonicity, the long free paths of sound waves, any electrons' heat and a film's interfaces are left out.", "known_error": "It usually reads low, and it failed its check on changes. For about 35 chalcogenide glasses and films at room temperature, it gave a median of about 0.75 of the measured value, and 0.6 to 1.15 for eight in ten. Most bulk selenides read about 0.7, as did Ge₂Sb₂Te₅, the best-measured film, while one laboratory's films and two Te-rich glasses mostly read high. It followed the changes among bulk Ge–Ga–Se glasses, but among like tellurides it did worse than assuming none. Other temperatures are unchecked, and many such glasses soften or crystallise below 600 K.", "at_300_k_w_per_m_k": 0.119, "along_x_y_and_z_at_300_k_w_per_m_k": [0.117, 0.0871, 0.152], "by_temperature_w_per_m_k": {"100 K": 0.11, "150 K": 0.115, "200 K": 0.117, "250 K": 0.118, "300 K": 0.119, "400 K": 0.12, "500 K": 0.12, "600 K": 0.12}}, "dielectric_response": {"method": "Perturbation theory in r²SCAN+rVV10 by our DFT code, on one shifted k-point, with the ions' part from the harmonic modes at Γ. One soft mode can dominate that part in a cell.", "known_error": "These weren't checked against measurements, and defect levels in a quenched cell's gap can inflate them. In 99 chalcogenide cells the electronic constant was a median 6% above that of a method in VASP, and the static one 9%. In this cell, the program warned that the k-points may be too few for this response.", "electronic_dielectric_constant": 8.49, "static_dielectric_constant": 14.7, "mean_born_charges_e": {"Ge": 1.99, "Se": -1.41, "Si": 2.35, "Te": -0.25}}, "run_times": ["r²SCAN+rVV10 relaxation, perturbation theory with a field and Allen–Feldman sums in our DFT code (100 atoms): 1,198 s on 16 vCPUs (AMD EPYC)."]}